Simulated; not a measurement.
{"formula": "CrF3", "space_group": "R-3c", "property": "dielectric response", "method": {"name": "PBEsol+U (U = 2.8 eV on Cr) perturbation theory, at 0 K, in its magnetic order", "program": "dft", "known_error": "In our tests of PBEsol on magnetic insulators, nearly all with a U, the electronic permittivity was typically 17% above the measured one (17 crystals, whose mean errors ran from 5 to 40%), and the static one typically 15% off, mostly too high, and at worst by about 43% (19, many measured at room temperature)."}, "notes": ["The indices and the reflectance, at normal incidence, hold well below the gap and above the vibrations, and the polarisability is by Clausius and Mossotti's relation. A single permittivity is a mean over directions, and the single index and the reflectance follow from the mean electronic permittivity. The principal indices are listed lowest first, and the birefringence is their spread.", "Tensors have x along a and y in the plane of a and b, and a Born tensor is that of the atom at its site's listed position, with a row for each direction of the field.", "The listed frequencies are harmonic, at Γ and transverse, with each degenerate set given once. Stability away from Γ wasn't calculated.", "The remaining notes are on the crystal's structure and ground state.", "In our tests on five chlorides and bromides, the gap in r²SCAN with a U was up to 1.5 eV too narrow. We have tested no fluoride, whose gap may be several eV too narrow.", "r²SCAN+U can choose the wrong magnetic order, or give one to a crystal that really has none."], "caution": "The crystal's structure or ground state is in some doubt; see the notes after the results.", "structure": {"cell": {"a": 4.918, "c": 13.295}, "sites": [["Cr", "6b", 0, 0, 0], ["F", "18e", 0.3688, 0, 0.25]], "relaxed_in": "r²SCAN+U (U = 1 eV on Cr)", "starting_structure": "a measured one from the Crystallography Open Database"}, "values": {"static_permittivity": 5.85, "electronic_permittivity": 2.94, "ionic_permittivity": 2.91, "refractive_index": 1.72, "principal_refractive_indices": [1.702, 1.702, 1.741], "birefringence": 0.039, "reflectance_below_the_gap": 0.069, "electronic_polarisability_Å3_per_formula_unit": 4.42, "static_permittivity_tensor": [[5.6, 0, 0], [0, 5.6, 0], [0, 0, 6.35]], "electronic_permittivity_tensor": [[2.9, 0, 0], [0, 2.9, 0], [0, 0, 3.03]], "born_charges_e": [{"site": "Cr", "mean": 3.56, "tensor": [[3.47, -0.52, 0], [0.52, 3.47, 0], [0, 0, 3.74]]}, {"site": "F", "mean": -1.19, "tensor": [[-0.57, 0, 0], [0, -1.74, -0.96], [0, -0.97, -1.25]]}], "infrared_active_frequencies_cm-1": [205, 265, 277, 434, 513, 519], "permittivity_that_each_adds": [0.07, 0.31, 0.32, 0.11, 0.8, 1.3], "other_optical_frequencies_cm-1": [141, 235, 250, 270, 308, 436, 521, 637], "highest_polar_longitudinal_frequency_cm-1": 694}, "measured": ["Measured: refractive index 1.582 (at 589 nm, along c)."], "ground_state": {"method": "r²SCAN+U", "program": "dft", "energy_above_hull_meV_per_atom": 0, "magnetic_order": "antiferromagnetic"}, "notes_on_the_results": {"notes": ["Perturbation theory here doesn't take r²SCAN+U with spin, so the crystal was relaxed again in PBEsol+U, with a U of 2.8 eV on Cr. These results are for that crystal, and the structure that is given is the one from which it began. The new cell is 1.6% larger, and its gap on the k-mesh is 3.09 eV.", "Of the 2.91 that the ions add to the mean permittivity, 1.30 comes from the vibration at 519 cm⁻¹ (kinetic energy 75% F and 25% Cr), 0.80 from that at 513 cm⁻¹ (75% F and 25% Cr) and 0.32 from that at 277 cm⁻¹ (50% Cr and 50% F). The lowest vibration that adds 0.1 or more is at 265 cm⁻¹ (73% F and 27% Cr), and adds 0.31. The polar vibrations' mean frequency, weighted by what each adds and taken over inverse squares, is 408 cm⁻¹. That leaves out those under 265 cm⁻¹, which together add only 0.07.", "The lowest optical vibration's kinetic energy is 100% F, and the highest one's 100% F.", "The structure's symmetry forbids piezoelectricity.", "The remaining notes are on the crystal's structure and ground state.", "In rougher runs, whose k-points may differ, another magnetic order has nearly the lowest one's energy, and a gap in r²SCAN+U that is about 0.5 eV narrower."]}, "run_times": {"this_property": ["PBEsol+U single point, 2 runs (8 atoms, spin-polarised): 4 s (100 k-points) and 7 s (432 k-points) on 4 vCPUs (AMD EPYC).", "PBEsol+U relaxation (8 atoms, 100 k-points, spin-polarised, 6 steps): 9 s on 4 vCPUs (AMD EPYC).", "PBEsol+U single point with band energies, 2 runs (8 atoms, 432 k-points, spin-polarised): 8 s (bands at 68 k-points) and 12 s (bands at 146 k-points) on 4 vCPUs (AMD EPYC).", "PBEsol+U DFPT Γ-point phonons, permittivity and Born charges with their ground state (8 atoms, 100 k-points, spin-polarised): 1.9 min on 16 vCPUs (AMD EPYC).", "Together these used 33 vCPU-minutes."]}}